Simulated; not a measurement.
{"property": "hyperfine couplings of a paramagnetic defect, as ESR and ENDOR would see them", "host": "hafnon, HfSiO₄", "formula": "HfSiO4", "defect": "Si on a site of Hf next to Si on a site of Hf", "symbol": "Si_Hf–Si_Hf", "charge": -1, "spin_S": "1/2", "method": "Every coupling is calculated by DFT, and not measured, in the plane-wave PAW program VASP 6.6.1 (a patched build), with the tensors as in Szász, Hornos, Marsman and Gali (Phys. Rev. B 88, 075202). Each is under its method's name: the screened hybrid HSE06; DD-PBE0, an unscreened hybrid with a share of 1/ε∞ = 0.269 of exact exchange (with ε∞ from r²SCAN in our DFT code); the meta-GGA r²SCAN; or the GGA PBEsol. With less exact exchange a trapped carrier tends to spread further. The cell has 180 sites, on r²SCAN's lattice from our DFT code, with the Γ point alone, a cutoff of 400 eV and the PAW files Hf_sv, O and Si_GW. The starting structure and the spin came from an earlier search over sites, shapes and spins, in r²SCAN and HSE06 in our DFT code. HSE06 relaxed it at that spin, aiming at forces under 0.05 eV/Å. Each method was then made self-consistent at that one structure and spin, from HSE06's orbitals. The contact term includes VASP's perturbative term for the core's polarisation at O, which VASP finds with a GGA's potential in every method. It leaves out the frozen core's polarisation at Hf and Si. No quadrupole coupling is given for Hf, as the field gradient there depends too much on the PAW file or on spin–orbit coupling. The calculation is scalar-relativistic, with no spin–orbit coupling, and so has no g shift and no orbital term. It has no vibrations either. Nuclear spins, moments and abundances are from EasySpin's table, after Stone (IAEA INDC(NDS)-0658 and 0650).", "lab_check": "For nuclei other than transition-metal guests' own, the method passed its check against 73 measured couplings of 45 centres: HSE06's median error in a coupling's size was 7%, with 65 within 30%. DD-PBE0's was 7%, r²SCAN's 10% and PBEsol's 19%. HSE06's median error in 16 measured quadrupole couplings' sizes was 8%, and 58 of 71 centres had the point group of their source's model. Signs weren't checked, and many of the measured values were read from abstracts or from others' tables. Another 8 measured centres have no finished calculation.", "known_error": "In tests in HSE06 on a few centres, the largest coupling of the atom with the most spin changed by up to 7% in a cell twice as large (5 centres, in SiC, AlN, Si₃N₄ and HfO₂), by up to 3% with a higher cutoff and finer grids (9 centres), and by under 1% when relaxed further (10). In the first two of those tests, weaker couplings changed by up to 11% and 6%. All of those were at the Γ point. For five more centres in smaller cells of InGaZnO₄, In₂O₃ and ZnO, three of them at a mean-value point, the higher cutoff and finer grids changed none by over 4%. In narrower gaps the spin reaches further, and the errors are larger: for Se⁺ in Si, in PBEsol, 512 sites on a mesh changed the nearest Si's coupling by about 20%, and a weaker one by over a factor of two. Each PAW file was tested on a few small radicals or free ions, against all-electron X2C in PySCF in the same functional, with the coupling's operator by our own code. Each isotope below has VASP's error in a for the worst test with s-like spin, and for the worst with pure p or d spin, whose a comes from polarisation alone, where there was such a test. Those errors are percentages of the all-electron HSE06 value, and a positive one lies on the side away from zero. With p or d spin, much of r²SCAN's and PBEsol's difference from HSE06 in a is this error in the core's treatment, so b and the atoms' spins compare the functionals more fairly. The field gradients weren't tested in that way. Quadrupole couplings of B, Zn, Ga, Ge and In may be somewhat off. Searching 61 defects again, with three times the random moves, found a lower state at 7 of their 183 stable charges (4%).", "definitions": "Couplings are for H = S·A·I, with the state's whole spin S, and include the sign of the isotope's magnetic moment. The isotropic part a is the contact term. The axial part b is half of the dipolar principal value of largest size, so an axial tensor has a + 2b along its axis and a − b across it. At g = 2, 28.0 MHz splits a line by 1 mT. Vzz is the electric field gradient's principal value of largest size, and η is |Vxx − Vyy|/|Vzz|. In the methods other than HSE06, b and Vzz are from the principal values whose axes lie nearest to HSE06's. An atom's spin is the net spin, in electrons, of all the space that is nearer to it than to any other atom, so a vacancy's is shared among its neighbours. The parts by angular momentum are those within its PAW sphere, which misses much of a diffuse orbital and can take in some of a neighbour's. Places are in Å from the defect's middle. They and the axes are in the Cartesian frame of the primitive cell below. A small v is a vacancy.", "notes": ["In the search this charge was never the lowest, at any Fermi level in the gap, so it would be seen only out of equilibrium, as after light or irradiation."], "structure_in_HSE06": {"in_words": "One Si lies between the sites, with 4 O at 1.60 to 1.68 Å. One Si lies 0.80 Å from an 8-fold site of Hf, with 4 O at 1.67 to 2.07 Å. An 8-fold site of Hf is empty, 2.03 Å from the Si and 4.19 Å from the Si. Those two atoms are 2.89 Å apart. A host's atom between the sites, with an empty site beside it, has sometimes just swung aside, with its bonds whole.", "atoms_as_element_x_y_z_spin": ["Si -0.21 -0.88 0.05 0.03", "Si 2.02 0.73 -0.83 0.58", "O -0.59 -0.03 -1.26 0.06", "O 0.13 0.00 1.34 0.03", "O -1.50 -1.92 0.28 0.00", "O 3.60 0.31 -1.12 0.03", "O 1.64 2.28 -0.33 0.04", "O 1.08 -1.94 -0.17 0.05", "O 1.64 1.27 -2.49 0.05", "O 2.65 0.29 1.09 0.07", "O -1.77 2.31 0.39 0.00", "O -4.00 0.13 1.14 0.00", "O -1.81 1.46 2.91 0.00", "O -1.83 -1.23 2.89 0.00", "O -3.20 0.11 -1.37 0.00", "O 1.54 -1.24 -2.76 0.02", "Si -1.78 -3.19 -0.76 0.00", "Si 1.52 0.07 -3.66 0.00", "Si 1.49 0.14 2.24 0.00", "Si 1.42 -3.23 0.82 0.00", "Si -1.81 0.12 3.74 0.00"]}, "spin_on_all_atoms_by_element": {"HSE06": {"Hf": 0.0, "O": 0.37, "Si": 0.63}, "DD-PBE0": {"Hf": 0.0, "O": 0.37, "Si": 0.63}, "r²SCAN": {"Hf": 0.0, "O": 0.37, "Si": 0.63}, "PBEsol": {"Hf": 0.0, "O": 0.39, "Si": 0.6}}, "isotopes": {"²⁹Si": {"I": "1/2", "γ/2π_MHz/T": -8.465, "natural_abundance_percent": 4.6832, "tests_on_radicals": {"with s-like spin": {"all_electron_a_in_HSE06_MHz": -416, "VASP's_error_percent": {"HSE06": 1, "r²SCAN": -5, "PBEsol": 2}}, "with pure p spin": {"all_electron_a_in_HSE06_MHz": -145, "VASP's_error_percent": {"HSE06": 3, "r²SCAN": -15, "PBEsol": 8}}, "VASP's_error_in_b_in_HSE06_percent": -1}}, "¹⁷O": {"I": "5/2", "γ/2π_MHz/T": -5.774, "Q_barn": -0.0256, "natural_abundance_percent": 0.038, "tests_on_radicals": {"with s-like spin": {"all_electron_a_in_HSE06_MHz": -275, "VASP's_error_percent": {"HSE06": 3, "r²SCAN": 15, "PBEsol": 6}}, "with pure p spin": {"all_electron_a_in_HSE06_MHz": -58.8, "VASP's_error_percent": {"HSE06": 5, "r²SCAN": 69, "PBEsol": 19}}, "VASP's_error_in_b_in_HSE06_percent": 2}}, "¹⁷⁷Hf": {"I": "7/2", "γ/2π_MHz/T": 1.728, "Q_barn": 3.37, "natural_abundance_percent": 18.6, "tests_on_radicals": {"with pure d spin": "none", "with s-like spin": {"all_electron_a_in_HSE06_MHz": 511, "VASP's_error_percent": {"HSE06": 10, "r²SCAN": 10, "PBEsol": 12}}, "VASP's_error_in_b_in_HSE06_percent": -7}}}, "about_the_shells": "No symmetry was imposed on the runs. The approximate point group has those of the crystal's operations that keep the nearby atoms within 0.07 Å (0.2 Å in a flexible network, if its bonds match), and the main spins and their couplings within 15%, in HSE06 or on a mesh if one was run. Spins and tensors are averaged over it, since the supercell and its k-point often have less symmetry than the defect. Where they split like nuclei by more than that, the group found is too low. A shell is the nuclei of one element that lie about as far from the defect's middle and whose principal values match within about 5% of the largest, by symmetry or by chance. Its values are their mean, and its place, neighbours and axis are those of one of them. Only the defect's own atoms, those with the most spin and the most strongly coupled are given, and none that lies nearly as close to the defect's image in the next cell. The values are for one frozen structure, whose spin can be gathered on fewer atoms than ESR finds. A real centre that hops or tunnels between like distortions shows their average, and one on another of the host's sites may differ.", "approximate_point_group": "C1", "shells": [{"nucleus": "²⁹Si", "count": 1, "role": "the defect's own and the one with the most spin in HSE06", "place_Å": "2.02 0.73 -0.83", "neighbours": "4 O at 1.67 to 2.07 Å", "spin_on_each_atom": {"HSE06": 0.577, "DD-PBE0": 0.579, "r²SCAN": 0.58, "PBEsol": 0.543}, "spin_in_its_sphere_in_HSE06": {"s": 0.175, "p": 0.16, "d": 0.014}, "isotropic_a_MHz": {"HSE06": -1646, "DD-PBE0": -1653, "r²SCAN": -1641, "PBEsol": -1579}, "axial_b_MHz": {"HSE06": -56.3, "DD-PBE0": -56.7, "r²SCAN": -56.3, "PBEsol": -50.9}, "principal_values_in_HSE06_MHz": [-1758, -1590, -1588], "axis_of_b_in_HSE06": "0.66 0.72 -0.20"}, {"nucleus": "²⁹Si", "count": 1, "role": "the defect's own", "place_Å": "-0.21 -0.88 0.05", "from_the_nearest_atom_with_the_most_spin_Å": 2.89, "neighbours": "4 O at 1.60 to 1.68 Å", "spin_on_each_atom": {"HSE06": 0.034, "DD-PBE0": 0.034, "r²SCAN": 0.032, "PBEsol": 0.035}, "spin_in_its_sphere_in_HSE06": {"s": -0.001, "d": 0.003}, "isotropic_a_MHz": {"HSE06": 7.09, "DD-PBE0": 7.5, "r²SCAN": 6.85, "PBEsol": 2.56}, "axial_b_MHz": {"HSE06": -1.81, "DD-PBE0": -1.79, "r²SCAN": -1.7, "PBEsol": -2.06}, "principal_values_in_HSE06_MHz": [8.97, 8.83, 3.47], "axis_of_b_in_HSE06": "0.80 0.49 -0.36"}, {"nucleus": "¹⁷O", "count": 1, "place_Å": "-0.59 -0.03 -1.26", "from_the_nearest_atom_with_the_most_spin_Å": 2.75, "neighbours": "2 Si at 1.60 to 1.63 Å", "spin_on_each_atom": {"HSE06": 0.059, "DD-PBE0": 0.059, "r²SCAN": 0.059, "PBEsol": 0.062}, "spin_in_its_sphere_in_HSE06": {"s": 0.007, "p": 0.029}, "isotropic_a_MHz": {"HSE06": -67.8, "DD-PBE0": -68.0, "r²SCAN": -72.5, "PBEsol": -67.5}, "core's_part_of_a_in_HSE06_MHz": 3.93, "axial_b_MHz": {"HSE06": -6.56, "DD-PBE0": -6.58, "r²SCAN": -6.87, "PBEsol": -6.68}, "principal_values_in_HSE06_MHz": [-80.9, -61.3, -61.2], "axis_of_b_in_HSE06": "0.96 0.22 0.16", "quadrupole_coupling_eQVzz/h_MHz": {"HSE06": -5.44, "DD-PBE0": -5.45, "r²SCAN": -5.24, "PBEsol": -5.09}, "η_in_HSE06": 0.34}, {"nucleus": "¹⁷O", "count": 1, "place_Å": "2.65 0.29 1.09", "from_the_nearest_atom_with_the_most_spin_Å": 2.07, "neighbours": "2 Si at 1.64 to 2.07 Å and 1 Hf at 2.18 Å", "spin_on_each_atom": {"HSE06": 0.07, "DD-PBE0": 0.07, "r²SCAN": 0.068, "PBEsol": 0.071}, "spin_in_its_sphere_in_HSE06": {"s": 0.006, "p": 0.049}, "isotropic_a_MHz": {"HSE06": -53.2, "DD-PBE0": -53.6, "r²SCAN": -56.7, "PBEsol": -48.4}, "core's_part_of_a_in_HSE06_MHz": 7.94, "axial_b_MHz": {"HSE06": -10.7, "DD-PBE0": -10.7, "r²SCAN": -10.6, "PBEsol": -10.3}, "principal_values_in_HSE06_MHz": [-74.7, -42.6, -42.5], "axis_of_b_in_HSE06": "0.52 0.08 0.85", "quadrupole_coupling_eQVzz/h_MHz": {"HSE06": 3.98, "DD-PBE0": 3.97, "r²SCAN": 3.76, "PBEsol": 3.71}, "η_in_HSE06": 0.74}, {"nucleus": "¹⁷O", "count": 1, "place_Å": "1.08 -1.94 -0.17", "from_the_nearest_atom_with_the_most_spin_Å": 2.9, "neighbours": "2 Si at 1.66 to 1.68 Å and 1 Hf at 2.51 Å", "spin_on_each_atom": {"HSE06": 0.05, "DD-PBE0": 0.05, "r²SCAN": 0.05, "PBEsol": 0.051}, "spin_in_its_sphere_in_HSE06": {"s": 0.005, "p": 0.022}, "isotropic_a_MHz": {"HSE06": -44.6, "DD-PBE0": -44.8, "r²SCAN": -48.1, "PBEsol": -43.8}, "core's_part_of_a_in_HSE06_MHz": 3.23, "axial_b_MHz": {"HSE06": -5.16, "DD-PBE0": -5.18, "r²SCAN": -5.51, "PBEsol": -5.28}, "principal_values_in_HSE06_MHz": [-54.9, -39.6, -39.3], "axis_of_b_in_HSE06": "0.30 0.94 -0.13", "quadrupole_coupling_eQVzz/h_MHz": {"HSE06": -4.64, "DD-PBE0": -4.65, "r²SCAN": -4.5, "PBEsol": -4.33}, "η_in_HSE06": 0.75}, {"nucleus": "¹⁷O", "count": 1, "place_Å": "1.64 1.27 -2.49", "from_the_nearest_atom_with_the_most_spin_Å": 1.79, "neighbours": "2 Si at 1.68 to 1.79 Å and 1 Hf at 2.27 Å", "spin_on_each_atom": {"HSE06": 0.05, "DD-PBE0": 0.05, "r²SCAN": 0.049, "PBEsol": 0.051}, "spin_in_its_sphere_in_HSE06": {"s": 0.004, "p": 0.038}, "isotropic_a_MHz": {"HSE06": -33.5, "DD-PBE0": -33.8, "r²SCAN": -35.3, "PBEsol": -30.7}, "core's_part_of_a_in_HSE06_MHz": 6.36, "axial_b_MHz": {"HSE06": -8.64, "DD-PBE0": -8.65, "r²SCAN": -8.53, "PBEsol": -8.26}, "principal_values_in_HSE06_MHz": [-50.8, -25.0, -24.8], "axis_of_b_in_HSE06": "-0.17 -0.54 0.82", "quadrupole_coupling_eQVzz/h_MHz": {"HSE06": 4.66, "DD-PBE0": 4.66, "r²SCAN": 4.43, "PBEsol": 4.35}, "η_in_HSE06": 0.72}, {"nucleus": "¹⁷O", "count": 1, "place_Å": "1.64 2.28 -0.33", "from_the_nearest_atom_with_the_most_spin_Å": 1.67, "neighbours": "2 Si at 1.66 to 1.67 Å and 1 Hf at 2.31 Å", "spin_on_each_atom": {"HSE06": 0.037, "DD-PBE0": 0.037, "r²SCAN": 0.036, "PBEsol": 0.038}, "spin_in_its_sphere_in_HSE06": {"s": 0.004, "p": 0.027}, "isotropic_a_MHz": {"HSE06": -37.6, "DD-PBE0": -37.8, "r²SCAN": -38.5, "PBEsol": -36.7}, "core's_part_of_a_in_HSE06_MHz": 4.23, "axial_b_MHz": {"HSE06": -6.3, "DD-PBE0": -6.3, "r²SCAN": -6.34, "PBEsol": -6.24}, "principal_values_in_HSE06_MHz": [-50.2, -31.6, -31.1], "axis_of_b_in_HSE06": "0.27 0.96 -0.09", "quadrupole_coupling_eQVzz/h_MHz": {"HSE06": -4.84, "DD-PBE0": -4.85, "r²SCAN": -4.66, "PBEsol": -4.51}, "η_in_HSE06": 0.53}, {"nucleus": "¹⁷⁷Hf", "count": 1, "place_Å": "1.49 3.53 -2.27", "from_the_nearest_atom_with_the_most_spin_Å": 3.19, "neighbours": "8 O at 2.06 to 2.31 Å", "spin_on_each_atom": {"HSE06": 0.0, "DD-PBE0": 0.0, "r²SCAN": 0.0, "PBEsol": 0.0}, "spin_in_its_sphere_in_HSE06": {"d": -0.001}, "isotropic_a_MHz": {"HSE06": 1.2, "DD-PBE0": 1.16, "r²SCAN": 1.23, "PBEsol": 1.9}, "axial_b_MHz": {"HSE06": 0.16, "DD-PBE0": 0.16, "r²SCAN": 0.16, "PBEsol": 0.18}, "principal_values_in_HSE06_MHz": [1.52, 1.17, 0.91], "axis_of_b_in_HSE06": "-0.11 0.98 -0.14"}], "agreement_between_methods": {"about": "Each is against HSE06. The overlap is 1 − Σ|s − s′|/Σ(|s| + |s′|) over all atoms, and is 1 where their spins are the same. The counts and the mean are over the shells above that have a principal value of 5 MHz or more in HSE06, and the mean is of the changes' sizes, in the principal value whose axis lies nearest to that of HSE06's largest. DD-PBE0 has nearly HSE06's share of exact exchange in this host, so their agreement is little test.", "DD-PBE0": {"overlap_of_the_atoms'_spins": 1.0, "shells_with_the_same_sign_of_a": "7 of 7", "same_strongest_shell": true, "mean_change_in_the_largest_principal_value_percent": 1}, "r²SCAN": {"overlap_of_the_atoms'_spins": 0.99, "shells_with_the_same_sign_of_a": "7 of 7", "same_strongest_shell": true, "mean_change_in_the_largest_principal_value_percent": 4}, "PBEsol": {"overlap_of_the_atoms'_spins": 0.97, "shells_with_the_same_sign_of_a": "7 of 7", "same_strongest_shell": true, "mean_change_in_the_largest_principal_value_percent": 10}}, "host_crystal": {"space_group": "I4_1/amd", "primitive_cell_Å": ["3.2906 3.2906 2.9854", "-3.2906 -3.2906 2.9854", "3.2906 -3.2906 -2.9854"], "supercell_matrix": [[3, 1, 1], [-1, 0, 2], [-2, -3, -2]], "nearest_image_Å": 13.7}, "run_times": ["a rough start in PBEsol or PBEsol+U, an HSE06 relaxation, and the couplings in HSE06 and then in the three other methods, in VASP (180 atoms): 12,084 s on 16 vCPUs (AMD EPYC)."]}